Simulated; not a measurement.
{"series": "Reduction of Sn(IV) with 1 × fluoride, at a net charge of q, to Sn(II), with a proton for each electron", "what_changes": "the net charge q, by protons", "about": "These values are gathered from the members' own records, and the series may have further members that aren't given here. A pair of members is compared in the methods that have both. The methods disagree on it if two put it in opposite orders, each by more than any stated margin, and it's otherwise too close to tell if one is within that margin. Signs are counted likewise. A percentage is null where the mean size is within the margin. Agreement between methods doesn't show that they're right.", "quantities": [{"quantity": "standard potential against the hydrogen electrode, in V, with 12 outer waters", "methods_and_checks": ["Single points in def2-TZVPD and SMD water, with any CCSD(T) in a local approximation (DLPNO) and near its basis limit, on B3LYP-D4's structures and vibrations of the lowest forms that a learned potential proposed, at 25 °C. Any CCSD(T) has ωB97M-V's outer waters. All methods share their arrangements, which scatter by about 6 kJ/mol a solute, so small differences between members may be chance. Against 76 potentials that were measured, or follow from measured constants, ωB97M-V's values with 12 outer waters were 0.20 V off on average (34% of their mean size), with a mean error of +0.12. The other methods' average misses were: PBE0-D3(BJ) 0.19, r²SCAN-D4 0.31, CCSD(T) 0.08 (on 12). Between like-charged cases that differ only in the ion or the ligand, the 104 changes were off by 35% of their measured mean size, and 96% of the 83 of 0.2 V or more had the right sign. Within one oxidation state, the 46 changes were off by 14% of their measured mean size, and 100% of the 35 of 0.2 V or more had the right sign. The check of ωB97M-V, whose marks were 0.3 V, 50% and 85%, was passed."], "members": [{"member": "q = 0", "note": "[SnF(OH)₃(H₂O)₂] + 2 H⁺ + 2 e⁻ ⇌ [SnF(OH)(H₂O)₂] + 2 H₂O.", "ωB97M-V": 0.15, "PBE0-D3(BJ)": 0.23, "r²SCAN-D4": 0.06, "CCSD(T)": 0.1}, {"member": "q = −1", "note": "[SnF(OH)₄(H₂O)]⁻ + 2 H⁺ + 2 e⁻ ⇌ [SnF(OH)₂]⁻ + 3 H₂O.", "ωB97M-V": 0.0, "PBE0-D3(BJ)": 0.13, "r²SCAN-D4": -0.05, "CCSD(T)": -0.02}], "agreement": {"margin": 0.05, "all methods": {"on_each_member's_sign": {"agree": 1, "disagree": 0, "too_close_to_tell": 1}, "on_each_pair's_order": {"agree": 1, "disagree": 0}}, "PBE0-D3(BJ) against ωB97M-V": {"on_each_member's_sign": {"agree": 1, "disagree": 0, "too_close_to_tell": 1}, "on_each_pair's_order": {"agree": 1, "disagree": 0}, "mean_difference": 0.105, "mean_absolute_difference_as_percent_of_the_mean_size": 140.0, "mean_absolute_difference_in_changes_between_members_as_percent_of_their_mean_size": 33.3}, "r²SCAN-D4 against ωB97M-V": {"on_each_member's_sign": {"agree": 1, "disagree": 0, "too_close_to_tell": 1}, "on_each_pair's_order": {"agree": 1, "disagree": 0}, "mean_difference": -0.07, "mean_absolute_difference_as_percent_of_the_mean_size": 93.3, "mean_absolute_difference_in_changes_between_members_as_percent_of_their_mean_size": 26.7}, "CCSD(T) against ωB97M-V": {"on_each_member's_sign": {"agree": 1, "disagree": 0, "too_close_to_tell": 1}, "on_each_pair's_order": {"agree": 1, "disagree": 0}, "mean_difference": -0.035, "mean_absolute_difference_as_percent_of_the_mean_size": 46.7, "mean_absolute_difference_in_changes_between_members_as_percent_of_their_mean_size": 20.0}}}, {"quantity": "standard potential against the hydrogen electrode, in V, with no outer waters", "methods_and_checks": ["Single points in def2-TZVPD and SMD water, with any CCSD(T) in a local approximation (DLPNO) and near its basis limit, on B3LYP-D4's structures and vibrations of the lowest forms that a learned potential proposed, at 25 °C. Each species' form was chosen by ωB97M-V, allowing for outer waters, and so needn't be its lowest without them, or in another method. Against 76 potentials that were measured, or follow from measured constants, ωB97M-V's values with no outer waters were 0.47 V off on average (83% of their mean size), with a mean error of +0.43. The other methods' average misses were: PBE0-D3(BJ) 0.36, r²SCAN-D4 0.27, LC-ωPBE-D3(BJ) 0.44, CCSD(T) 0.29 (on 12). Between like-charged cases that differ only in the ion or the ligand, the 104 changes were off by 29% of their measured mean size, and 99% of the 83 of 0.2 V or more had the right sign. Within one oxidation state, the 46 changes were off by 18% of their measured mean size, and 100% of the 35 of 0.2 V or more had the right sign. The check of ωB97M-V, whose marks were 0.3 V, 50% and 85%, was missed."], "members": [{"member": "q = 0", "note": "[SnF(OH)₃(H₂O)₂] + 2 H⁺ + 2 e⁻ ⇌ [SnF(OH)(H₂O)₂] + 2 H₂O.", "ωB97M-V": 0.3, "PBE0-D3(BJ)": 0.36, "r²SCAN-D4": 0.2, "LC-ωPBE-D3(BJ)": 0.21, "CCSD(T)": 0.25}, {"member": "q = −1", "note": "[SnF(OH)₄(H₂O)]⁻ + 2 H⁺ + 2 e⁻ ⇌ [SnF(OH)₂]⁻ + 3 H₂O.", "ωB97M-V": 0.26, "PBE0-D3(BJ)": 0.34, "r²SCAN-D4": 0.17, "LC-ωPBE-D3(BJ)": 0.2, "CCSD(T)": 0.24}, {"member": "q = −2", "note": "[SnF(OH)₅]²⁻ + 2 H⁺ + 2 e⁻ ⇌ [SnF(OH)₃]²⁻ + 2 H₂O.", "ωB97M-V": -0.13, "PBE0-D3(BJ)": -0.06, "r²SCAN-D4": -0.21, "LC-ωPBE-D3(BJ)": -0.21, "CCSD(T)": -0.19}], "agreement": {"margin": 0.05, "all methods": {"on_each_member's_sign": {"agree": 3, "disagree": 0}, "on_each_pair's_order": {"agree": 2, "disagree": 0, "too_close_to_tell": 1}}, "PBE0-D3(BJ) against ωB97M-V": {"on_each_member's_sign": {"agree": 3, "disagree": 0}, "on_each_pair's_order": {"agree": 2, "disagree": 0, "too_close_to_tell": 1}, "mean_difference": 0.07, "mean_absolute_difference_as_percent_of_the_mean_size": 30.4, "mean_absolute_difference_in_changes_between_members_as_percent_of_their_mean_size": 4.7}, "r²SCAN-D4 against ωB97M-V": {"on_each_member's_sign": {"agree": 3, "disagree": 0}, "on_each_pair's_order": {"agree": 2, "disagree": 0, "too_close_to_tell": 1}, "mean_difference": -0.09, "mean_absolute_difference_as_percent_of_the_mean_size": 39.1, "mean_absolute_difference_in_changes_between_members_as_percent_of_their_mean_size": 4.7}, "LC-ωPBE-D3(BJ) against ωB97M-V": {"on_each_member's_sign": {"agree": 3, "disagree": 0}, "on_each_pair's_order": {"agree": 2, "disagree": 0, "too_close_to_tell": 1}, "mean_difference": -0.0767, "mean_absolute_difference_as_percent_of_the_mean_size": 33.3, "mean_absolute_difference_in_changes_between_members_as_percent_of_their_mean_size": 7.0}, "CCSD(T) against ωB97M-V": {"on_each_member's_sign": {"agree": 3, "disagree": 0}, "on_each_pair's_order": {"agree": 2, "disagree": 0, "too_close_to_tell": 1}, "mean_difference": -0.0433, "mean_absolute_difference_as_percent_of_the_mean_size": 18.8, "mean_absolute_difference_in_changes_between_members_as_percent_of_their_mean_size": 9.3}}}]}